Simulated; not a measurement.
{"property": "formation energy and charge levels of a defect in a 2D semiconductor or insulator", "host": "monolayer MoTe₂ (2H)", "formula": "MoTe2", "defect": "N on a site of Mo", "symbol": "N_Mo", "series": ["Atoms on a site of Mo, in monolayer MoTe₂, with what is put in changing", "Monolayers with N on the site of a cation, with the host changing"], "method": "Plane-wave PAW DFT in our DFT code, on a free-standing monolayer that repeats only in its plane, with no symmetry and no vibrations. r²SCAN+rVV10 made 90 rough relaxations in a cell of 36 sites at one k-point, from different sites, remade bonds, random moves and net spins, and from the lowest neutral shapes among 120 relaxations in a learned potential. The search had no starts from the learned potential PET-MAD. In 3,051 other cases its starts gave a neutral form over 0.1 eV (4% of a typical gap) below the other first starts' in 1.0%, and such a form of another defect in 2.4%. That test covered only neutral states. r²SCAN+rVV10 relaxed the lowest few at each charge in the main cell of 108 sites at Γ, and HSE06, which has no dispersion here, relaxed the lowest few of those, and each charge's shape at the next. r²SCAN+rVV10 also tried HSE06's lowest. rev-vdW-DF2 relaxed only r²SCAN+rVV10's lowest, or failing that HSE06's. Each of these three functionals has its own lattice, which is held. Forces were brought under 0.025 eV/Å. The charges from −2 to +2 were tried. The screened hybrid is a single point on HSE06's structure. It is r²SCAN with a share of exact exchange that follows the sheet's calculated screening, from 5% at short range to 100% at long range. Spin–orbit coupling is only in the values that name it, which are single points with any moment along the normal. Each listed charge's lowest state in the main cell was tested by our DFT code's search for lower electronic states. A charged cell is corrected to a lone defect by our own form of the dielectric-slab correction (after Komsa and others, Phys. Rev. X 4, 031044), with r²SCAN+rVV10's static polarisabilities and the far atoms' potentials.", "lab_check_and_known_error": "This kind missed its lab check for levels, sites and ionisation energies, and passed it for the type of doping. The levels were measured by tunnelling in Mo and W dichalcogenides on substrates, while these sheets are free, and are themselves uncertain by 0.1 to 0.35 eV. With spin–orbit shifts added, HSE06's one-electron levels missed 21 measured depths by 0.30 eV on average (14% of the gap, against a mark of 10%), mostly by being shallower, and ordered 87% of clearly different pairs rightly. Its charge transition levels missed 12 by 0.29 eV (15%), the screened hybrid's by 0.27 (14%), and both ordered only 55% rightly. HSE06 had the measured type of doping in 24 of 26 cases, and the site, shape or spin in 10 of 14, some of them measured on thicker crystals, and two hosts' ionisation energies missed by 3% on average. Before doubtful measurements were set aside those were 25 of 29, 10 of 15 and, for three hosts, 6%. No formation energy was checked against a measurement. In r²SCAN+rVV10, and mostly in Mo and W dichalcogenides, a cell about twice as large moved formation energies and levels by 0.02 eV on average (under 1% of the mean energy or gap), though a shallow carrier's can move by 0.2. In that functional VASP repeated 49 formation energies to 0.02 eV on average (0.7% of their mean size), and 99 levels to under 0.01 eV (0.3% of the gap). In 59 cases from across this kind, a search with three times the starts found an HSE06 state that was over 0.1 eV lower (4% of a typical gap) at 10 of 195 charges, by up to 0.85 eV, though at none in a Mo or W dichalcogenide.", "definitions": "A defect counts as named while its guests stay near their sites and no other atom leaves its own by most of a bond. Other defects of the same atoms, such as swaps, weren't searched in full. Charge transition levels are thermodynamic, between the lowest shapes and spins found at each charge, and include the weakly screened energy of charging a sheet in vacuum. Of the band gaps, only the screened hybrid's and G₀W₀'s have that energy too, so a level just beyond another method's edge (a negative depth) can be inside a free sheet's gap. The screened hybrid's depths can be a few tenths of an eV too large, as its gap is mostly wider than G₀W₀'s and lacks spin–orbit coupling. A substrate or a dielectric would narrow the gap, and make donors and acceptors shallower. A carrier spreads over the cell if its mean weight on the outer half of the atoms is over 60% of that on all. A charge that is only such a carrier isn't counted, and a method that doesn't hold a charge has no value for its levels. A defect that is positive at mid-gap acts as a donor, and one that is negative as an acceptor, while a neutral one may still be a deep trap. There two charges are given where a level lies within 0.1 eV, and a neutral defect's spread carrier counts as given up. The screening length is 2π times the in-plane polarisability. One-electron levels are Kohn–Sham eigenvalues above that method's valence band, aligned by the far atoms with no charge correction. They're among the ten bands on either side of the last filled one, less those that spread over the cell. Without spin or spin–orbit coupling each holds two electrons. HSE06's solid reservoirs have r²SCAN+rVV10's cells, which are scaled to its own minimum unless they hold layers, chains or molecules. In a limit that is rich in one of the host's elements, the monolayer sets the other's, and no further compound is considered. A method in which the monolayer is unstable against its elements has no such limits. Heights count from the bent sheet, and nearest atoms are in Å from the defect's middle, with z along the normal. Moments are Hirshfeld's. A small v is a vacancy.", "notes": ["N_Mo(-1) has opposed moments in HSE06, which favours them, so it may be a broken-symmetry stand-in for the true spin state. Its largest moment is 0.6 μB there, and 0.0 in r²SCAN+rVV10, where a search found a state only 3 meV lower, probably with moments.", "N_Mo(-2) has opposed moments in HSE06, which favours them, so it may be a broken-symmetry stand-in for the true spin state. Its largest moment is 0.7 μB there, and 0.5 in r²SCAN+rVV10.", "In r²SCAN+rVV10 the level to the charge +2 lies well inside the valence band, and isn't listed."], "host_values": {"lattice_constants_Å": {"HSE06": [3.512], "r²SCAN+rVV10": [3.54], "rev-vdW-DF2": [3.538]}, "bonds_in_HSE06_Å": {"Mo–Te": [2.7]}, "band_gap_eV": {"HSE06": 1.57, "screened hybrid": 1.9, "r²SCAN+rVV10": 1.17, "rev-vdW-DF2": 1.11, "r²SCAN+rVV10 with spin–orbit coupling": 1.04, "G₀W₀ from r²SCAN, on HSE06's structure": 1.67}, "valence_band_from_the_vacuum_eV": {"HSE06": -5.22, "screened hybrid": -5.4, "r²SCAN+rVV10": -5.08, "rev-vdW-DF2": -5.08, "r²SCAN+rVV10 with spin–orbit coupling": -4.95}, "static_screening_length_in_r²SCAN+rVV10_Å": 67.6, "carriers_trapped_by_the_perfect_sheet": {"about": "In the same cells and methods, the sheet with no defect was searched for a pair of holes or of electrons that traps itself, from joined atoms and broken bonds, and in HSE06 for a single carrier, from a few distortions. A positive depth means that they are lower trapped than in the band, and a negative one that the state is metastable. No barrier to trapping was calculated, and none of this was checked against a measurement.", "states": [{"carriers": "an electron", "structure_in_HSE06": "No bond is made or broken. The largest moment is 0.78 μB, on Mo.", "transition": "(0/-1)", "below_the_conduction_band_eV": {"HSE06": -0.06, "screened hybrid": 0.02}}, {"carriers": "two electrons", "structure_in_HSE06": "No bond is made or broken. The largest moment is 0.80 μB, on Mo.", "transition": "(0/-2)", "below_the_conduction_band_eV": {"HSE06": -0.33, "screened hybrid": -0.24}}]}, "formation_energy_eV_per_formula_unit": {"HSE06": -1.0, "r²SCAN+rVV10": -0.66, "rev-vdW-DF2": -0.53}}, "formation_energy_when_neutral_eV": {"from N₂ gas and bcc Mo": {"HSE06": 5.17, "r²SCAN+rVV10": 4.62, "rev-vdW-DF2": 4.37}, "on the two limits": "They are lower bounds, since a guest's own compounds with the host's elements may form first, which can raise them by several eV.", "Mo-rich, with N from N₂ gas": {"HSE06": 5.17, "r²SCAN+rVV10": 4.62, "rev-vdW-DF2": 4.37}, "Te-rich, with N from N₂ gas": {"HSE06": 4.17, "r²SCAN+rVV10": 3.96, "rev-vdW-DF2": 3.84}}, "charge_with_the_Fermi_level_at_mid_gap": {"HSE06": "0", "screened hybrid": "0", "r²SCAN+rVV10": "0", "rev-vdW-DF2": "0"}, "charges_stable_within_the_gap": {"HSE06": [1, 0, -1], "screened hybrid": [1, 0, -1]}, "charge_transition_levels": [{"transition": "(+1/0)", "from_the_vacuum_eV": {"HSE06": -4.99, "screened hybrid": -4.94, "r²SCAN+rVV10": -4.96, "rev-vdW-DF2": -4.93, "r²SCAN+rVV10 with spin–orbit coupling": -4.93}, "above_the_valence_band_eV": {"HSE06": 0.22, "screened hybrid": 0.46, "r²SCAN+rVV10": 0.11, "rev-vdW-DF2": 0.15, "r²SCAN+rVV10 with spin–orbit coupling": 0.01}, "below_the_conduction_band_eV": {"HSE06": 1.35, "screened hybrid": 1.44, "r²SCAN+rVV10": 1.06, "rev-vdW-DF2": 0.95, "r²SCAN+rVV10 with spin–orbit coupling": 1.02}}, {"transition": "(0/-1)", "from_the_vacuum_eV": {"HSE06": -4.28, "screened hybrid": -4.23, "r²SCAN+rVV10": -4.26, "rev-vdW-DF2": -4.32, "r²SCAN+rVV10 with spin–orbit coupling": -4.24}, "above_the_valence_band_eV": {"HSE06": 0.94, "screened hybrid": 1.17, "r²SCAN+rVV10": 0.81, "rev-vdW-DF2": 0.76, "r²SCAN+rVV10 with spin–orbit coupling": 0.7}, "below_the_conduction_band_eV": {"HSE06": 0.63, "screened hybrid": 0.73, "r²SCAN+rVV10": 0.36, "rev-vdW-DF2": 0.35, "r²SCAN+rVV10 with spin–orbit coupling": 0.33}}, {"transition": "(-1/-2)", "from_the_vacuum_eV": {"HSE06": -3.52, "screened hybrid": -3.47, "r²SCAN+rVV10": -3.55, "rev-vdW-DF2": -3.5, "r²SCAN+rVV10 with spin–orbit coupling": -3.54}, "above_the_valence_band_eV": {"HSE06": 1.7, "screened hybrid": 1.93, "r²SCAN+rVV10": 1.52, "rev-vdW-DF2": 1.58, "r²SCAN+rVV10 with spin–orbit coupling": 1.41}, "below_the_conduction_band_eV": {"HSE06": -0.13, "screened hybrid": -0.03, "r²SCAN+rVV10": -0.35, "rev-vdW-DF2": -0.47, "r²SCAN+rVV10 with spin–orbit coupling": -0.37}, "notes_on_the_results": {"caution": ["In HSE06 and the screened hybrid the perfect sheet's own level for trapped electrons is deeper than this one or within 0.2 eV of it, so in this step the defect holds them little better, if at all."]}}], "agreement_of_the_methods": "HSE06, r²SCAN+rVV10 and rev-vdW-DF2 agree on the sign of the formation energy from the elements, and span 0.80 eV, or 15% of the largest. HSE06, screened hybrid, r²SCAN+rVV10 and rev-vdW-DF2 agree on its charge at mid-gap. From the vacuum, the 4 functionals' (+1/0) levels span 0.06 eV, or 4% of HSE06's gap. From the vacuum, the 4 functionals' (0/-1) levels span 0.09 eV, or 6% of HSE06's gap. From the vacuum, the 4 functionals' (-1/-2) levels span 0.08 eV, or 5% of HSE06's gap.", "states": [{"charge": 1, "method": "HSE06", "net_spin_μB": 0, "structure": "One N lies 1.22 Å along the normal from a site of Mo, with 3 Te at 2.07 Å. From it, that site's other neighbours are 3 Te at 3.44 Å.", "Bader_charges_e": ["N -1.34"], "one_electron_levels_in_the_gap_eV": {"HSE06": ["0.76 (×2): empty, 58% on Te, 41% on Mo"], "r²SCAN+rVV10 with spin–orbit coupling": ["0.37 (×4): empty"]}, "charge_correction_eV": 0.64, "nearest_atoms": ["N 0.00 0.00 1.27", "Te 0.00 1.99 1.83", "Te 1.73 -1.00 1.83", "Te -1.73 -1.00 1.83", "Te 0.00 1.86 -1.62", "Te -1.61 -0.93 -1.62", "Te 1.62 -0.93 -1.62", "Mo 1.70 -3.07 0.03", "Mo 3.51 0.06 0.03", "Mo 1.81 3.01 0.03", "Mo -1.70 -3.07 0.03", "Mo -3.51 0.06 0.03", "Mo -1.81 3.01 0.03", "Te 3.55 2.05 1.84", "Te 0.00 -4.09 1.84", "Te -3.55 2.05 1.84"], "next_states_found": [{"higher_by_eV": {"HSE06": 0.2}, "net_spin_μB": 2, "structure": "One N lies 1.18 Å along the normal from a site of Mo, with 3 Te at 2.07 (×2) and 2.09 Å. From it, that site's other neighbours are 3 Te at 3.38 (×2) and 3.61 Å. Of the host's atoms, these have drawn together: Te–Te from 3.51 to 3.13 Å."}]}, {"charge": 0, "method": "HSE06", "net_spin_μB": 1, "structure": "One N lies 1.18 Å along the normal from a site of Mo, with 3 Te at 2.07 Å. From it, that site's other neighbours are 3 Te at 3.39 (×2) and 3.57 Å. Of the host's atoms, these have drawn together: Te–Te from 3.51 to 3.08 Å.", "largest_moments_μB": ["Te 0.43", "Mo 0.31", "Mo 0.30", "Mo -0.19", "Mo -0.18", "Mo 0.11", "Mo 0.06"], "Bader_charges_e": ["N -1.33"], "one_electron_levels_in_the_gap_eV": {"HSE06": ["0.24: up, filled, 52% on Mo, 47% on Te", "1.06: up, empty, 59% on Te, 40% on Mo", "0.07: down, filled, 63% on Mo, 35% on Te", "0.99: down, empty, 59% on Te, 40% on Mo", "1.04: down, empty, 60% on Te, 39% on Mo"], "r²SCAN+rVV10 with spin–orbit coupling": ["0.19: filled", "0.57 (×2): empty", "0.59: empty"]}, "nearest_atoms": ["N 0.00 0.00 1.21", "Te 0.03 1.98 1.80", "Te 1.73 -0.96 1.80", "Te -1.73 -1.00 1.76", "Te 1.62 -0.84 -1.64", "Te 0.09 1.83 -1.64", "Te -1.77 -1.03 -1.71", "Mo 1.72 -3.02 0.00", "Mo -1.75 3.00 0.00", "Mo 3.56 0.10 0.06", "Mo 1.87 3.03 0.06", "Mo -3.56 0.03 0.01", "Mo -1.75 -3.11 0.01", "Te -3.51 2.03 1.80", "Te 0.01 -4.06 1.80"], "next_states_found": [{"higher_by_eV": {"HSE06": 0.25}, "net_spin_μB": 3, "structure": "One N lies 1.14 Å along the normal and 0.06 Å sideways from a site of Mo, with 3 Te at 2.08 Å. From it, that site's other neighbours are 3 Te at 3.37 (×2) and 3.56 Å."}]}, {"charge": -1, "method": "HSE06", "net_spin_μB": 0, "structure": "One N lies 1.14 Å along the normal from a site of Mo, with 3 Te at 2.08 Å. From it, that site's other neighbours are 3 Te at 3.46 Å.", "largest_moments_μB": ["Mo -0.57", "Mo 0.57", "Mo -0.50", "Mo 0.49", "Mo -0.48", "Mo 0.48", "Te 0.32"], "Bader_charges_e": ["N -1.31"], "one_electron_levels_in_the_gap_eV": {"HSE06": ["0.09: up, filled, 65% on Mo, 34% on Te", "0.41: up, filled, 58% on Te, 41% on Mo", "1.20: up, empty, 59% on Te, 40% on Mo", "0.09: down, filled, 65% on Mo, 34% on Te", "0.41: down, filled, 58% on Te, 41% on Mo", "1.20: down, empty, 59% on Te, 40% on Mo"], "r²SCAN+rVV10 with spin–orbit coupling": ["0.03 (×2): filled", "0.31 (×2): filled", "0.75 (×2): empty"]}, "charge_correction_eV": 0.65, "nearest_atoms": ["N 0.00 0.00 -1.15", "Te 0.00 1.98 -1.75", "Te 1.74 -0.96 -1.75", "Te -1.74 -0.96 -1.75", "Te 0.00 1.93 1.70", "Te 1.75 -0.94 1.68", "Te -1.75 -0.94 1.68", "Mo -1.80 3.09 -0.01", "Mo 1.80 3.09 -0.01", "Mo 1.86 -3.04 0.02", "Mo -1.86 -3.04 0.02", "Mo -3.60 0.04 -0.02", "Mo 3.60 0.04 -0.02", "Te 0.00 -3.99 -1.73", "Te -3.54 2.06 -1.81", "Te 3.54 2.06 -1.81"], "next_states_found": [{"higher_by_eV": {"HSE06": 0.09}, "net_spin_μB": 0, "structure": "One N lies 1.18 Å along the normal from a site of Mo, with 3 Te at 2.06 (×2) and 2.08 Å. From it, that site's other neighbours are 3 Te at 3.31 and 3.54 (×2) Å."}, {"higher_by_eV": {"HSE06": 0.1}, "net_spin_μB": 2, "structure": "One N lies 1.15 Å along the normal from a site of Mo, with 3 Te at 2.07 Å. From it, that site's other neighbours are 3 Te at 3.46 Å."}]}, {"charge": -2, "method": "HSE06", "net_spin_μB": 1, "structure": "One N lies 1.13 Å along the normal from a site of Mo, with 3 Te at 2.08 Å. From it, that site's other neighbours are 3 Te at 3.45 (×2) and 3.53 Å.", "largest_moments_μB": ["Mo 0.71", "Mo 0.71", "Mo -0.58", "Mo -0.58", "Mo 0.56", "Mo 0.56", "Mo 0.18"], "Bader_charges_e": ["N -1.31"], "one_electron_levels_in_the_gap_eV": {"HSE06": ["0.15: up, filled, 58% on Mo, 41% on Te", "0.24: up, filled, 71% on Mo, 29% on Te", "0.55: up, filled, 64% on Te, 35% on Mo", "1.54: up, empty, 57% on Te, 42% on Mo", "0.01: down, filled, 54% on Mo, 45% on Te", "0.45: down, filled, 56% on Te, 43% on Mo", "0.54: down, filled, 58% on Te, 39% on Mo", "1.39: down, empty, 57% on Mo, 42% on Te"], "r²SCAN+rVV10 with spin–orbit coupling": ["0.08: filled", "0.22: filled", "0.44 (×2): filled", "0.52: filled", "0.92: empty"]}, "charge_correction_eV": 2.63, "nearest_atoms": ["N 0.00 0.00 -1.13", "Te 0.00 2.00 -1.72", "Te 1.74 -0.97 -1.73", "Te -1.74 -0.97 -1.73", "Te 1.71 -0.98 1.69", "Te -1.71 -0.98 1.69", "Te 0.00 2.05 1.74", "Mo 3.59 0.00 0.01", "Mo -3.59 -0.01 0.01", "Mo -1.76 3.16 0.01", "Mo 1.76 3.16 0.01", "Mo 1.95 -3.06 0.01", "Mo -1.95 -3.06 0.01", "Te 0.00 -3.96 -1.69", "Te 3.50 2.05 -1.76", "Te -3.50 2.05 -1.76"], "next_states_found": [{"higher_by_eV": {"HSE06": 0.54}, "net_spin_μB": 3, "structure": "One N lies in the sheet's middle plane, in a hollow, with 2 Te at 2.10 Å and 2 Mo at 2.10 and 2.57 Å. A site of Mo is empty, and around it Te–Te is 3.20, 3.37, 3.48 (×2), 3.52 (×2), 3.57 (×2) and 3.66 Å, against 3.51 and 3.57 Å in the perfect sheet. Its moments are opposed (a broken-symmetry state), so this isn't a true gap between multiplets."}]}], "lowest_neutral_shapes_of_the_search": [{"method": "r²SCAN+rVV10, roughly, in the small cell", "above_the_lowest_eV": 0.0, "net_spin_μB": 1, "structure": "One N lies 1.15 Å along the normal from a site of Mo, with 3 Te at 2.08 (×2) and 2.12 Å. From it, that site's other neighbours are 3 Te at 3.42 (×2) and 3.55 Å."}, {"method": "r²SCAN+rVV10, roughly, in the small cell", "above_the_lowest_eV": 0.6, "net_spin_μB": 3, "structure": "One N lies in the sheet's middle plane, in a hollow, with 2 Te at 2.11 Å and 2 Mo at 2.11 and 2.61 Å. A site of Mo is empty, and around it Te–Te is 3.25, 3.45, 3.51 (×3), 3.53, 3.59 (×2) and 3.66 Å, against 3.54 and 3.59 Å in the perfect sheet."}, {"method": "r²SCAN+rVV10, roughly, in the small cell", "above_the_lowest_eV": 0.67, "net_spin_μB": 1, "structure": "One N lies 0.41 Å along the normal and 1.39 Å sideways from a site of Mo, with 3 Te at 2.10, 2.12 and 2.27 Å and 1 Mo at 2.27 Å. From it, that site's other neighbours are 3 Te at 3.26, 3.62 and 4.09 Å."}], "run_times": ["r²SCAN+rVV10 single point in our DFT code (36 atoms): 14 s on 4 vCPUs (AMD EPYC).", "r²SCAN+rVV10 rough relaxations of the search, up to eight in turn, in our DFT code, 23 runs (36 atoms): 55 to 1,920 s each on 4 vCPUs (AMD EPYC 9755).", "relaxations with a learned potential, and not DFT (36 atoms): 4 s on one shared H100.", "r²SCAN+rVV10 single point in our DFT code, 6 runs (108 atoms): 46 to 351 s each on 16 vCPUs (AMD EPYC, AMD EPYC 9755, Intel Xeon 6975P-C).", "r²SCAN+rVV10 relaxation in our DFT code, 13 runs (108 atoms): 216 to 881 s each on 16 vCPUs (AMD EPYC 9755, Intel Xeon 6975P-C).", "HSE06 single point in our DFT code (108 atoms): 408 s on 16 vCPUs (AMD EPYC).", "HSE06 relaxation in our DFT code, 16 runs (108 atoms): 17 to 120 s each on one H100.", "HSE06 search for a lower electronic state in our DFT code, 4 runs (108 atoms): 82 to 323 s each on one H100.", "r²SCAN+rVV10 search for a lower electronic state in our DFT code, in which at least one calculation stopped for want of memory, 2 runs (108 atoms): 518 to 1,034 s each on 16 vCPUs (AMD EPYC 9755).", "r²SCAN+rVV10 search for a lower electronic state in our DFT code, 2 runs (108 atoms): 47 to 84 s each on one H100.", "screened hybrid single point in our DFT code (108 atoms): 43 s on one H200.", "screened hybrid single point with a search for a lower electronic state in our DFT code, 4 runs (108 atoms): 70 to 228 s each on one H100.", "rev-vdW-DF2 single point in our DFT code (108 atoms): 52 s on 16 vCPUs (AMD EPYC).", "rev-vdW-DF2 relaxation with a search for a lower electronic state in our DFT code, 4 runs (108 atoms): 259 to 796 s each on 16 vCPUs (AMD EPYC 9755).", "r²SCAN+rVV10 spin–orbit single point in our DFT code (108 atoms): 17 s on one H100.", "r²SCAN+rVV10 spin–orbit single point with a search for a lower electronic state in our DFT code, 4 runs (108 atoms): 26 to 89 s each on one H100.", "r²SCAN+rVV10 search for a lower electronic state in our DFT code, 2 runs (108 atoms): 1,250 to 1,341 s each on 16 vCPUs (AMD EPYC 9755)."]}